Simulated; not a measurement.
{"formula": "BiAl2BO6", "space_group": "C2/c", "property": "refractive index and optical absorption", "method": {"name": "r²SCAN by independent particles, moved to HSE06's gap, without excitons, local fields, phonons or spin–orbit coupling", "program": "dft", "known_error": "In our tests on 54 crystals with direct gaps over 1.2 eV, it missed the refractive index measured below the gap by 3% on average, while Abbe numbers were about a quarter too high, and absorption near the edge was often only half the measured."}, "notes": ["If p, d or f levels of Bi form a band edge, spin–orbit coupling mixes them, which can brighten a weak or forbidden transition, though not one that parity forbids, and can shrink the spread between polarisations.", "The onsets share the error of HSE06's gap. In our tests on 56 compounds of Tl, Pb or Bi, HSE06 without spin–orbit coupling missed the measured gap by 0.5 eV on average, and was usually too wide.", "Coordinates of k are in the reciprocal axes of the conventional cell.", "The remaining notes are on the crystal's structure and ground state.", "With spin–orbit coupling a gap in r²SCAN is usually too narrow, so it needn't be nearer the real one than the gap without."], "caution": "Some of these results are doubtful; see the notes after them.", "structure": {"cell": {"a": 10.354, "b": 8.589, "c": 5.941, "beta": 119.38}, "sites": [["Bi", "4e", 0, 0.1912, 0.25], ["Al", "8f", 0.2045, 0.432, 0.147], ["B", "4e", 0, 0.8141, 0.25], ["O", "8f", 0.0886, 0.2771, 0.9822], ["O", "8f", 0.1019, 0.0899, 0.7], ["O", "8f", 0.1706, 0.4212, 0.4162]], "relaxed_in": "r²SCAN", "starting_structure": "a calculated one from the Alexandria database"}, "values": {"refractive_index_at_long_wavelengths": 1.91, "electronic_permittivity": 3.66, "refractive_index_at_589_nm": 1.95, "refractive_index_at_589_nm_by_polarisation": {"nearly perpendicular to the bc plane": 1.91, "along b": 1.96, "at 4° from c": 1.99}, "birefringence_at_long_wavelengths": 0.073, "birefringence_at_589_nm": 0.074, "abbe_number": 32, "onset_of_direct_absorption_at_1_per_μm_eV": 5.1, "onset_above_band_gap_eV": 0.43, "onset_of_direct_absorption_at_10_per_μm_eV": 5.3, "direct_absorption_at_589_nm_per_μm": 0, "efficiency_of_an_ideal_solar_cell_0.5_μm_thick_by_direct_absorption_percent": 0.0}, "ground_state": {"method": "r²SCAN", "program": "dft", "energy_above_hull_meV_per_atom": 96, "magnetic_order": "none"}, "notes_on_the_results": {"notes": ["Every transition is moved up by 0.75 eV, which makes the least direct gap 4.68 eV, as in HSE06. That is also its band gap, to within 0.02 eV.", "The transition across r²SCAN's least direct gap, at the zone-boundary point k = (1, 0, 0), is forbidden or nearly so: its Kane energy 2|p|²/m is under 0.01 eV. The first transition at that point whose mean Kane energy is 1 eV or more lies 0.64 eV higher.", "Direct absorption that is under 1 per μm, but can still matter in a thick piece, begins at the least direct gap of 4.68 eV.", "Some polarisation reaches 1 per μm at 5.05 eV, and at 5.21 eV all of them do, a spread of 0.17 eV. The first polarisation lies at 22° from a and the last nearly perpendicular to the ab plane, 75° apart.", "Up to 12 eV, the mean ε₂, smoothed by 0.1 eV, has peaks of 4.6 at 7.1 eV and 4.5 at 8.2 eV.", "Spin–orbit coupling, which is left out, narrows the least direct gap by 0.55 eV, and may move the onsets by as much.", "The remaining notes are on the crystal's structure and ground state.", "Without spin–orbit coupling, a wide gap in r²SCAN of an oxide of Bi is typically within about 10% of the measured edge of absorption."]}, "run_times": {"this_property": ["HSE06 single point with band energies (20 atoms, 30 k-points, bands at 7 k-points): 22 s on 16 vCPUs (AMD EPYC).", "r²SCAN single point with independent-particle optics (20 atoms, 75 k-points, 114 bands, k·p interpolation between the k-points): 51 s on 4 vCPUs (AMD EPYC).", "r²SCAN single point with independent-particle optics (20 atoms, 75 k-points, 1 k-point for the optics, 33 empty bands): 16 s on 4 vCPUs (AMD EPYC).", "Together these used 10 vCPU-minutes."]}}